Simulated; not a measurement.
{"subject": "A step of wet etching: the Ge–H bond of Ge(SiH₃)₃–H, attacked in water by HF with H₃O⁺, with 3 further water molecules", "context": "The cluster is a free molecule that stands for one site of SiGe, with no lattice to hold it. The etchant is met in acidified HF. Clusters and etchants are crossed systematically, so this needn't be a workable etch, and one step's rate isn't a film's etch rate.", "cluster_smiles": "[SiH3][Ge:1]([SiH3])([SiH3])[H:2]", "etchant_smiles": "[FH:3].[OH3+]", "numbered_atoms": "1 is the centre, 2 leaves it, and 3 or an atom like it attacks. Protons on N, O, S and halogens are free to move, so the names are of the starting forms.", "total_charge": 1, "method": {"search": "A learned potential (OrbMol-v2), with a correction for the solvent that we fitted to DFT, searched at random for the complexes, intermediates and saddles, with protons passing directly or by way of the other molecules. It kept only paths on which the named etchant breaks the named bond, though a water may bind the centre too, and which leave the cluster's other bonds whole. So an attack by another of the molecules, on another bond or on a capping group may be faster. Most of that search ran on a quicker network that we taught to copy the potential, which then refined the lowest. All structures are closed shells, so no path by way of radicals, or of the solid's own electrons and holes, was searched.", "structures_and_vibrations": "B3LYP-D4 in PySCF, in a C-PCM continuum of water with SMD's radii (but at least 2 Å for metals), then converged the lowest candidates, followed each saddle downhill to both its ends by relaxations in short steps, and gave the vibrations, by differences of its forces. Its basis is def2-SVP on H to F, and def2-TZVP on heavier atoms without the main groups' f functions, with diffuse functions on N, chalcogens and halogens. Every structure, vibration and energy here is from DFT or beyond. ", "energies": "Final energies are single points by PySCF, in the def2-TZVPD basis with density fitting, in SMD's continuum of water at 25 °C, with SMD18's radii for Br and I and at least 2 Å for each metal. Elements past Kr have def2's scalar-relativistic core potentials, and there is no other relativity, no spin–orbit coupling and no counterpoise correction. The second continuum is C-PCM, with 1.2 times the van der Waals radii (1.32 Å for H, and at least 2.4 Å for metals) and no surface tensions. The values in a vacuum are on the same structures. There most ions with two or more negative charges don't bind their last electrons, which only the basis holds in. CCSD(T) is a composite estimate of its basis limit in a vacuum, with ωB97M-V's solvation energy added: Hartree–Fock in quadruple zeta, MP2's correlation extrapolated from triple and quadruple zeta (both by PySCF), and Psi4's DLPNO-CCSD(T) less its local MP2 in triple zeta, with its normal cut-offs, but for a tight one on pairs and looser ones on triples. The bases are jun-cc-pV(n+d)Z for H, B to F and Al to Cl, cc-pwCVnZ for the d block, and aug-cc-pwCVnZ less its highest diffuse shell for the heavier p block, with core potentials from Cu on. The d block's outer cores and the heavier p block's d shells are correlated, and other cores are frozen. On 14 small reactions of ours, the local approximation was 0.014 eV (0.6% of their mean size) from canonical CCSD(T) on average, and at most 0.04 eV (3%), and bound every complex a little too weakly.", "charges_and_bond_orders": "Charges, Wiberg's bond orders (both in intrinsic atomic orbitals) and frontier levels are ωB97M-V's in SMD. Atoms are numbered by their lines in that point's own structure, and angles are in degrees.", "free_energies": "A free energy adds to each method's energy the zero-point and thermal terms of a rigid rotor and harmonic oscillator, with Grimme's free-rotor entropy for soft modes, at 1 mol/L. Each state is the lowest arrangement that was found for it, with no symmetry number or entropy of conformers, so values are for one bond. Changes of conformer and of hydrogen bonds, the moves of protons away from an intermediate's centre or within the reactants' and products' complexes, and a metal's uptake of water are all taken to be fast.", "barriers_and_rates": "The barrier is the largest rise in free energy along the path, from the separate reactants, their complex, or any intermediate that is reached before that rise's top. B3LYP-D4, with estimated thermal terms, judges which minima off the path are so reached. But where such a minimum seemed deep enough to raise the barrier, and its way in lay within about 30 kJ/mol of that top, ωB97M-V at 25 °C settles it for all methods. Every method's barrier is along the path that is lowest by ωB97M-V, which needn't be its own lowest. Rates are Eyring's, with no tunnelling or recrossing. The continuum is that of pure water at 25 °C at every temperature, which is a rough stand-in for a hot or concentrated bath, and its own entropy is counted in the energy. Bringing molecules together costs a gas's entropy here, so a barrier from the separate reactants probably grows too fast with temperature, by roughly 15 kJ/mol in 100 K, and these rates give no reliable activation energy."}, "known_errors": "These calculations missed their check against measurements, in every method. On 31 measured rates of molecules in water, ωB97M-V's barriers are 13 kJ/mol (17%) off on average, which is over a hundredfold in rate. It orders 49 of 53 clearly different pairs of molecules' rates rightly, but its differences are about as far off as the measured ones are large. Against 19 etch rates of Si, Ge and their compounds, each taken as one site's barrier, it's 27 kJ/mol (30%) off, and orders only 16 of 21 clear pairs rightly, so it doesn't predict selectivities. Its 22 activation energies are 30 kJ/mol (51%) too low on average. No molecule tested an oxidation, fluoride's attack on Si, or any bond of Si or Ge but Si–O, and nothing tested HfO₂, ZrO₂, a low-k film or any III–V compound but AlN. For bonds of Ge, ωB97M-V rightly makes SiGe slower than Si in TMAH, but with a barrier 40 kJ/mol (46%) too high. That of Ge in H₂O₂ is 57 (83%) too high, which wrongly makes it slower than Si there, though it really etches far faster. In our own tests, three new searches in place of the one, with an earlier and less thorough way of following them up, moved 102 barriers by 4 kJ/mol (6%) on average, 13 of them by over 10, and by at most 26. Converging and vibrating the structures again in a triple-zeta basis on every atom moved 21 smaller cases' barriers by 1.2 kJ/mol (1.4%) on average, and by at most 4. The forces leave out the grid's response. Adding it, on a finer grid, moved 34 structures' free energies by 0.3 kJ/mol on average (0.4% of a typical barrier), and by at most 3.", "separate_reactants": {"about": "The zero of every level is the cluster alone at 1 mol/L, and the etchant together with its waters at 1 mol/L, each in the continuum. That leaves out the coming together of HF and H₃O⁺ from a dilute bath, whose free energy is +21 kJ/mol by ωB97M-V at 1 mol/L, from three waters round each.", "cluster": {"centre": "Ge2", "centre's_charge": -0.13, "centre's_neighbours": [{"atoms": "Ge2–H8", "group": "H, which leaves", "length_ang": 1.547, "bond_order": 0.97, "charge": -0.05}, {"atoms": "Ge2–Si1", "group": "SiH₃", "length_ang": 2.391, "bond_order": 0.99, "charge": 0.45, "angle_from_the_leaving_atom": 108}, {"atoms": "Ge2–Si3", "group": "SiH₃", "length_ang": 2.391, "bond_order": 0.99, "charge": 0.45, "angle_from_the_leaving_atom": 109}, {"atoms": "Ge2–Si4", "group": "SiH₃", "length_ang": 2.391, "bond_order": 0.99, "charge": 0.45, "angle_from_the_leaving_atom": 108}], "highest_filled_eV": -9.609, "lowest_empty_eV": 1.008}, "etchant_with_its_waters": {"molecules": "HF + H₃O⁺ + 3 H₂O", "highest_filled_eV": -12.274, "imaginary_modes_counted_as_real_per_cm": ["30i"]}}, "mechanism": "direct: no adduct of the new group was found to lie on the path", "lowest_path_found": [{"point": "the reactants' complex", "molecules": "GeSi₃H₁₀ + HF + H₃O⁺ + 3 H₂O", "free_energy_at_25_C_kJ_per_mol": {"ωB97M-V": 32.4, "PBE0-D3(BJ)": 29.7, "r²SCAN-D4": 32.4, "LC-ωPBE-D3(BJ)": 29.2, "ωB97M-V in C-PCM": 44.2}, "energy_without_thermal_terms_by_ωB97M-V_kJ_per_mol": -21.0, "centre": "Ge2", "centre's_charge": -0.14, "centre's_neighbours": [{"atoms": "Ge2–H5", "group": "H, which leaves", "length_ang": 1.541, "bond_order": 0.96, "charge": -0.06}, {"atoms": "Ge2–Si1", "group": "SiH₃", "length_ang": 2.391, "bond_order": 0.99, "charge": 0.45, "angle_from_the_leaving_atom": 108}, {"atoms": "Ge2–Si3", "group": "SiH₃", "length_ang": 2.391, "bond_order": 0.99, "charge": 0.45, "angle_from_the_leaving_atom": 108}, {"atoms": "Ge2–Si4", "group": "SiH₃", "length_ang": 2.391, "bond_order": 0.99, "charge": 0.44, "angle_from_the_leaving_atom": 109}]}, {"point": "saddle 1", "what": "Between the two ends of its descents, Ge2–F6 forms, Ge2–H5 breaks, H20 moves from F6 to O8, H25 moves from O8 to O9 and H29 moves from O10 to H5.", "unstable_mode_per_cm": "660i", "that_mode_mostly_changes": ["O10–H29", "H5–H29"], "free_energy_at_25_C_kJ_per_mol": {"ωB97M-V": 141.3, "PBE0-D3(BJ)": 141.4, "r²SCAN-D4": 130.8, "LC-ωPBE-D3(BJ)": 147.0, "ωB97M-V in C-PCM": 149.0}, "energy_without_thermal_terms_by_ωB97M-V_kJ_per_mol": 87.8, "centre": "Ge2", "centre's_charge": 0.12, "centre's_neighbours": [{"atoms": "Ge2–H5", "group": "H₂, which leaves", "length_ang": 1.795, "bond_order": 0.4, "charge": -0.14}, {"atoms": "Ge2–Si1", "group": "SiH₃", "length_ang": 2.396, "bond_order": 0.97, "charge": 0.48, "angle_from_the_leaving_atom": 96}, {"atoms": "Ge2–Si3", "group": "SiH₃", "length_ang": 2.397, "bond_order": 0.97, "charge": 0.48, "angle_from_the_leaving_atom": 96}, {"atoms": "Ge2–Si4", "group": "SiH₃", "length_ang": 2.397, "bond_order": 0.96, "charge": 0.49, "angle_from_the_leaving_atom": 91}, {"atoms": "Ge2–F6", "group": "F", "length_ang": 2.257, "bond_order": 0.2, "charge": -0.61, "hydrogen_bonds_accepted": 1, "angle_from_the_leaving_atom": 176}], "other_changing_bonds": [{"atoms": "H5–H29", "length_ang": 0.94, "bond_order": 0.46}, {"atoms": "F6–H20", "length_ang": 1.264, "bond_order": 0.3}, {"atoms": "O8–H20", "length_ang": 1.107, "bond_order": 0.52}, {"atoms": "O8–H25", "length_ang": 1.031, "bond_order": 0.64}, {"atoms": "O9–H25", "length_ang": 1.528, "bond_order": 0.19}, {"atoms": "O10–H29", "length_ang": 1.347, "bond_order": 0.32}]}, {"point": "the products' complex", "molecules": "GeSi₃H₉F + H₃O⁺ + H₂ + 3 H₂O", "free_energy_at_25_C_kJ_per_mol": {"ωB97M-V": 22.4, "PBE0-D3(BJ)": 34.2, "r²SCAN-D4": 29.2, "LC-ωPBE-D3(BJ)": 31.5, "ωB97M-V in C-PCM": 26.2}, "energy_without_thermal_terms_by_ωB97M-V_kJ_per_mol": -16.6, "centre": "Ge2", "centre's_charge": 0.34, "centre's_neighbours": [{"atoms": "Ge2–H5", "group": "H₂, which leaves", "length_ang": 3.931, "bond_order": 0, "charge": -0.0}, {"atoms": "Ge2–Si1", "group": "SiH₃", "length_ang": 2.405, "bond_order": 0.97, "charge": 0.45}, {"atoms": "Ge2–Si3", "group": "SiH₃", "length_ang": 2.405, "bond_order": 0.97, "charge": 0.46}, {"atoms": "Ge2–Si4", "group": "SiH₃", "length_ang": 2.405, "bond_order": 0.96, "charge": 0.45}, {"atoms": "Ge2–F6", "group": "F", "length_ang": 1.868, "bond_order": 0.53, "charge": -0.57, "hydrogen_bonds_accepted": 1}]}], "barrier": {"at_25_C_kJ_per_mol": {"ωB97M-V": 141.3, "PBE0-D3(BJ)": 141.4, "r²SCAN-D4": 130.8, "LC-ωPBE-D3(BJ)": 147.0, "ωB97M-V in C-PCM": 149.0}, "range_over_the_methods_kJ_per_mol": 18.2, "that_range_as_percent_of_ωB97M-V's_barrier": 13, "by_ωB97M-V_it_runs": "from the separate reactants to saddle 1", "its_parts_by_ωB97M-V_kJ_per_mol": {"energy_in_a_vacuum": 62.7, "the_continuum": 25.1, "zero_point_energy": 1.4, "thermal_enthalpy": 2.6, "minus_T_times_entropy": 49.5}, "the_same_rise_by_the_structures'_B3LYP-D4_kJ_per_mol": 139.9}, "rates": [{"celsius": 25, "barrier_by_ωB97M-V_kJ_per_mol": 141.3, "log10_of_the_rate_per_second_with_1_mol_per_L_of_etchant_with_its_parts_together": {"ωB97M-V": -12.0, "PBE0-D3(BJ)": -12.0, "r²SCAN-D4": -10.1, "LC-ωPBE-D3(BJ)": -13.0, "ωB97M-V in C-PCM": -13.3}}, {"celsius": 80, "barrier_by_ωB97M-V_kJ_per_mol": 150.8, "log10_of_the_rate_per_second_with_1_mol_per_L_of_etchant_with_its_parts_together": {"ωB97M-V": -9.4, "PBE0-D3(BJ)": -9.5, "r²SCAN-D4": -7.9, "LC-ωPBE-D3(BJ)": -10.3, "ωB97M-V in C-PCM": -10.6}}], "net_reaction": {"about": "That bond's reaction with the neutral reagent, between separate molecules in the continuum with no explicit water, each at 1 mol/L but for water, which is pure. Against eight measured equilibria, ωB97M-V's net reactions are 28 kJ/mol (109%) too favourable for the four in which HF replaces a borate's OH, and 6 (47%) off on average for the rest. Against the NBS tables (Wagman et al., J. Phys. Chem. Ref. Data 11, Suppl. 2, 1982), ωB97M-V in SMD hydrates a lone HF 14 kJ/mol (43%) too weakly, and a water 4 kJ/mol (16%) too strongly, which by itself makes the side with HF too high.", "smiles": "F + [SiH3][GeH]([SiH3])[SiH3] >> [F][Ge]([SiH3])([SiH3])[SiH3] + [H][H]", "free_energy_at_25_C_kJ_per_mol": {"ωB97M-V": -15.0, "PBE0-D3(BJ)": -6.5, "r²SCAN-D4": -20.0, "LC-ωPBE-D3(BJ)": -8.9, "CCSD(T)": -5.6, "ωB97M-V in C-PCM": -17.6}, "energy_without_thermal_terms_by_ωB97M-V_kJ_per_mol": -9.3}, "starts_in_the_search": 9392, "series": ["Ge–H, with H or SiH₃ on the centre, in which what changes is the number of SiH₃ groups on the centre", "Ge–H, with OH or SiH₃ on the centre, in which what changes is the number of SiH₃ groups on the centre", "Ge–H, with F or SiH₃ on the centre, in which what changes is the number of SiH₃ groups on the centre", "Ge–H, with SiH₃ or GeH₃ on the centre, in which what changes is the number of GeH₃ groups on the centre", "M–H with three M′H₃ groups, in which what changes is the elements M and M′", "Ge(SiH₃)₃–H with each etchant"], "structures_ang": {"the separate cluster": ["Si 1.517 1.681 0.146", "Ge -0.335 0.299 -0.470", "Si 0.434 -1.801 -1.315", "Si -1.781 -0.033 1.405", "H 1.044 3.000 0.644", "H 2.298 1.022 1.225", "H 2.415 1.908 -1.017", "H -1.134 1.016 -1.584", "H 1.203 -2.516 -0.263", "H -0.711 -2.656 -1.726", "H 1.320 -1.600 -2.492", "H -2.950 -0.870 1.029", "H -2.279 1.270 1.921", "H -1.041 -0.719 2.496"], "the reactants' complex": ["Si -1.060 -2.682 2.329", "Ge -0.011 -0.791 1.309", "Si 0.147 1.022 2.859", "Si 2.164 -1.383 0.514", "H -0.885 -0.336 0.123", "F -2.634 0.596 -2.119", "O -1.744 2.326 -0.773", "O -0.837 -1.154 -2.565", "O 1.248 0.121 -2.696", "O 0.936 2.242 -1.035", "H -1.180 -3.803 1.360", "H -2.421 -2.332 2.815", "H -0.252 -3.147 3.487", "H -1.203 1.465 3.296", "H 0.840 2.177 2.228", "H 0.921 0.607 4.058", "H 2.904 -0.184 0.043", "H 2.937 -2.004 1.622", "H 2.074 -2.361 -0.601", "H 1.176 0.920 -2.108", "H -2.231 1.377 -1.493", "H -0.749 2.306 -0.821", "H -1.972 2.174 0.160", "H -1.578 -0.492 -2.382", "H -0.779 -1.732 -1.782", "H 0.106 -0.583 -2.630", "H 1.391 0.457 -3.596", "H 1.277 3.074 -1.403", "H 1.413 2.122 -0.196"], "saddle 1": ["Si 1.948 0.079 -0.992", "Ge -0.417 0.381 -1.226", "Si -2.042 0.092 0.513", "Si -1.141 1.608 -3.154", "H -0.734 -1.179 -2.058", "F -0.063 2.422 -0.330", "O 0.571 -2.172 1.529", "O 0.723 2.543 1.903", "O 1.160 0.237 2.919", "O -0.299 -3.082 -0.870", "H 2.397 0.521 0.347", "H 2.604 0.916 -2.029", "H 2.322 -1.341 -1.205", "H -3.147 1.048 0.246", "H -2.579 -1.291 0.504", "H -1.451 0.391 1.836", "H -1.570 0.694 -4.243", "H -2.280 2.479 -2.770", "H -0.018 2.450 -3.637", "H 0.348 2.488 0.863", "H 0.008 -2.784 0.034", "H -0.022 -2.568 2.189", "H 1.419 -2.627 1.664", "H 0.041 2.961 2.457", "H 0.888 1.598 2.281", "H 2.102 0.144 3.132", "H 0.940 -0.552 2.373", "H -1.160 -3.514 -0.733", "H -0.553 -1.943 -1.542"], "the products' complex": ["Si -1.018 -0.250 -1.534", "Ge 0.358 -1.929 -0.499", "Si -0.194 -4.197 -1.081", "Si 2.706 -1.479 -0.247", "H 1.917 1.456 -1.748", "F -0.217 -1.866 1.278", "O -2.582 1.601 1.709", "O -1.136 3.511 0.334", "O 1.059 2.155 1.321", "O -0.443 0.452 2.448", "H -0.755 -0.286 -2.994", "H -2.439 -0.581 -1.266", "H -0.699 1.089 -0.991", "H 0.531 -5.125 -0.178", "H -1.658 -4.400 -0.946", "H 0.222 -4.430 -2.486", "H 3.303 -2.542 0.599", "H 3.336 -1.486 -1.590", "H 2.893 -0.157 0.400", "H 2.131 1.149 -2.410", "H -3.127 1.081 1.098", "H -0.352 -0.448 2.031", "H -2.187 2.325 1.163", "H -1.255 4.445 0.573", "H -1.231 3.482 -0.632", "H 1.587 1.791 0.592", "H 0.365 2.714 0.893", "H 0.247 1.086 1.995", "H -1.365 0.839 2.169"]}, "run_times": ["search by a learned potential (OrbMol-v2) plus a model of solvation (29 atoms): 762 s on 32 vCPUs (AMD EPYC).", "convergence of saddles, with the descents to their ends, by B3LYP-D4 in C-PCM water, in PySCF (29 atoms): 1,197 s on 8 vCPUs (Intel Xeon).", "relaxation of the lowest candidates by B3LYP-D4 in C-PCM water, in PySCF, 2 runs (29 atoms): 626 to 1,095 s each on 8 vCPUs (AMD EPYC, Intel Xeon).", "vibrations by B3LYP-D4 in C-PCM water, in PySCF, 3 runs (29 atoms): 521 to 1,215 s each on 32 vCPUs (AMD EPYC).", "search by a learned potential (OrbMol-v2) plus a model of solvation, 3 runs (14 to 15 atoms): 23 to 392 s each on 16 vCPUs (AMD EPYC).", "relaxation of the lowest candidates by B3LYP-D4 in C-PCM water, in PySCF, 5 runs (2 to 15 atoms): 12 to 165 s each on 4 vCPUs (AMD EPYC, Intel Xeon).", "vibrations by B3LYP-D4 in C-PCM water, in PySCF, 2 runs (14 atoms): 105 to 138 s each on 16 vCPUs (AMD EPYC).", "vibrations by B3LYP-D4 in C-PCM water, in PySCF, 3 runs (2 to 15 atoms): 4 to 311 s each on 4 vCPUs (AMD EPYC).", "search by a learned potential (OrbMol-v2) plus a model of solvation, 2 runs (2 atoms): 11 to 13 s each on 4 vCPUs (AMD EPYC).", "def2-TZVPD single points in PySCF, in four functionals in SMD water, and in ωB97M-V also in C-PCM and a vacuum, 8 runs (2 to 29 atoms): 5 to 987 s each on 4 vCPUs (AMD EPYC)."]}